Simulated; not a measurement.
{"formula": "LiBa2PaS5", "space_group": "Cmc2_1", "property": "relaxed structure and formation energy", "method": {"name": "r²SCAN+rVV10", "program": "dft", "known_error": "On compounds of Pa to Cm in our tests, with or without rVV10, it missed over 50 measured formation enthalpies by 0.07 to 0.08 eV per atom and 147 volumes by 2.2% on average. Its competing phases and elements may have used any of our builds. Put on one zero, their energies agreed within 0.13 meV per atom in nine of ten, but about one magnetic run in fifty ended in another state."}, "notes": ["A learned potential took the relaxation's first steps, and DFT finished it. No distortion of lower symmetry was looked for, except any that an order of spins or orbitals brings, so the crystal may be unstable against one.", "The values with spin–orbit coupling rest on a further run, with no atom moved. All the others leave it out. With Pa to Cm we haven't tested the coupling's effect on the formation energy against measurement, and it can differ much between functionals and between programs.", "The hull is built from a list of measured and predicted phases of these elements, in the same method. Most of those were relaxed by a learned potential and then loosely by DFT, which in a few left the potential's cell as it was.", "In our tests the cohesive energies of Th to Cm missed by up to 1 eV per atom.", "A label such as Ba1 counts that element's sites, in the structure's order.", "The formation energy is relative to bcc Li, bcc Ba, tetragonal Pa and orthorhombic S₈.", "Our list of phases has no other structure of this formula, so none was compared.", "Few compounds of Pa have been made, so a missing competing phase is likelier than usual.", "Protactinium has no stable isotope, so this crystal is radioactive.", "The gap in r²SCAN+rVV10 is typically 20 to 30% too narrow, by our tests.", "With spin–orbit coupling a gap in r²SCAN+rVV10 is usually too narrow, so it needn't be nearer the real one than the gap without."], "values": {"formation_energy_eV_per_atom": -2.082, "energy_above_hull_meV_per_atom": 18, "cohesive_energy_eV_per_atom": 5.23, "band_gap_eV": 1.58, "gap_is_direct": false, "least_direct_gap_eV": 1.68, "density_g_per_cm3": 4.74, "volume_Å3_per_atom": 26.18, "magnetic_order": "none", "formation_energy_with_spin_orbit_eV_per_atom": -2.089, "band_gap_with_spin_orbit_eV": 1.35, "least_direct_gap_with_spin_orbit_eV": 1.45, "dimensions_of_bonding": 3, "is_polar": true, "nearest_neighbours_Å": {"Li–S": 2.33, "Pa–S": 2.53, "Ba–S": 3.01}, "neighbours": {"Li": "4 S (1 at 2.33, 2 at 2.43 and 1 at 2.67 Å) [LiS₄, with angles of 95, 119 and 120°]", "Ba1": "8 S at 3.01 to 3.55 Å", "Ba2": "8 S at 3.02 to 3.59 Å", "Pa": "6 S (1 at 2.53, 1 at 2.58 and 4 at 2.72 Å) [PaS₆ octahedron, angles 80 to 100°]", "S1": "1 Li at 2.33 Å and 4 Ba (2 at 3.01 and 2 at 3.02 Å)", "S2": "1 Pa at 2.58 Å and 4 Ba (2 at 3.24 and 2 at 3.25 Å)", "S3": "1 Li at 2.67 Å, 2 Pa at 2.72 Å and 3 Ba (1 at 3.37 and 2 at 3.59 Å)", "S4": "2 Pa at 2.72 Å (100° apart) and 3 Ba (1 at 3.26 and 2 at 3.37 Å)", "S5": "2 Li at 2.43 Å, 1 Pa at 2.53 Å and 2 Ba at 3.50 and 3.55 Å"}, "shortest_distances_of_other_pairs_Å": {"Li–Pa": 3.53}, "lowest_mixture_of_other_formulas": [{"formula": "Ba5Pa3S12", "space_group": "P-62m", "share_of_atoms": 0.741, "formation_energy_eV_per_atom": -2.245, "structure_is_by_analogy": true}, {"formula": "Li2S", "space_group": "Fm-3m", "share_of_atoms": 0.167, "formation_energy_eV_per_atom": -1.511, "structure_is_from": "the Materials Project"}, {"formula": "BaS", "space_group": "Fm-3m", "share_of_atoms": 0.056, "formation_energy_eV_per_atom": -2.448, "structure_is_from": "the Materials Project"}, {"formula": "BaS3", "space_group": "P-42_1m", "share_of_atoms": 0.037, "formation_energy_eV_per_atom": -1.321, "structure_is_from": "the Materials Project"}], "energy_above_that_mixture_meV_per_atom": 18}, "structure": {"cell": {"a": 4.185, "b": 17.739, "c": 12.695}, "sites": [["Li", "4a", 0, 0.053, 0], ["Ba", "4a", 0, 0.3795, 0.135], ["Ba", "4a", 0, 0.3969, 0.7593], ["Pa", "4a", 0, 0.2943, 0.4321], ["S", "4a", 0, -0.0006, 0.1676], ["S", "4a", 0, 0.1489, 0.4437], ["S", "4a", 0, 0.1953, 0.0686], ["S", "4a", 0, 0.2151, 0.7954], ["S", "4a", 0, 0.4353, 0.4038]], "relaxed_in": "r²SCAN+rVV10", "before_relaxation": {"source": "a calculated one from the Alexandria database", "space_group": "Cmc2_1", "cell": {"a": 4.217, "b": 17.988, "c": 12.947}, "sites": [["Li", "4a", 0, 0.0585, 0], ["Ba", "4a", 0, 0.3798, 0.1341], ["Ba", "4a", 0, 0.3989, 0.7611], ["Pa", "4a", 0, 0.2922, 0.4292], ["S", "4a", 0, 0.0004, 0.1643], ["S", "4a", 0, 0.1484, 0.4431], ["S", "4a", 0, 0.1971, 0.0619], ["S", "4a", 0, 0.2172, 0.7951], ["S", "4a", 0, 0.4319, 0.4018]]}}, "notes_on_the_results": {"notes": ["Through its 4 S, Li shares edges with 2 Ba and 2 Pa, and corners with 2 Li (Li–S–Li 119°) and 7 Ba. Through its 8 S, Ba1 shares faces with 3 Ba and 1 Pa, edges with 3 Ba and 2 Pa, and corners with 5 Li, 4 Ba and 2 Pa. Through its 8 S, Ba2 shares faces with 3 Ba, edges with 2 Li, 3 Ba and 3 Pa, and corners with 2 Li, 4 Ba and 3 Pa. Through its 6 S, Pa shares a face with 1 Ba, edges with 2 Li, 5 Ba and 2 Pa, and corners with 5 Ba.", "No moments survive from a start with parallel spins.", "The band gap is indirect, from Γ to the zone-boundary point k = (0.5, 0.5, 0.5). The least direct gap lies at the zone-boundary point k = (0, 1, 0). Here k is in the reciprocal axes of the conventional cell."]}, "run_times": {"relaxation_and_ground_state": ["The learned potential PET-MAD, first guess at the structure, which DFT may not use (18 atoms): 13 s on 4 vCPUs (Intel Xeon).", "r²SCAN+rVV10 single point, 2 runs (18 atoms, 20 k-points): 12 s and 23 s (spin-polarised) on 4 vCPUs (AMD EPYC).", "r²SCAN+rVV10 single point (18 atoms, 120 k-points): 17 s on 16 vCPUs (Intel Xeon).", "r²SCAN+rVV10 relaxation (18 atoms, 20 k-points, 6 steps): 23 s on 16 vCPUs (Intel Xeon).", "r²SCAN+rVV10 single point with band energies, 2 runs (18 atoms, 24 k-points): 11 s (bands at 49 k-points) and 19 s (bands at 24 k-points) on 16 vCPUs.", "r²SCAN+rVV10+SOC single point with band energies, 2 runs (18 atoms, 20 k-points): 25 s (bands at 12 k-points) and 49 s (with a search for the band edges over many further k-points) on 16 vCPUs (Intel Xeon).", "Together these used 42 vCPU-minutes."]}}